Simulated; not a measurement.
{"formula": "C2H12N6O8S2Zn", "space_group": "I-42d", "property": "infrared spectrum", "method": {"name": "r²SCAN+rVV10, from the harmonic vibrations at Γ and the Born charges, with the response to a field in r²SCAN", "program": "dft", "known_error": "In our tests of r²SCAN on 200 measured infrared and Raman lines of 41 crystals, half of the frequencies were within 1.6% and nine in ten within 7%, soft ones worst, but no intensity was compared with a measurement."}, "notes": ["By symmetry, the optical modes are 21A1 + 22B1, seen in Raman spectra alone; 24B2 + 46E, seen in both Raman and infrared spectra; and 24A2, seen in neither.", "Only a few kinds of bond are examined in naming a mode's motion, so it may also stretch others.", "The lines are at their harmonic, transverse frequencies, and a negative one is imaginary. Stability away from Γ wasn't calculated. Intensities are areas, averaged over directions and for a mole of the formula as it's written. A relative one has the largest as 100, and is null where symmetry forbids the line. Brackets give the direction of the field that is absorbed. Only the main shares of the kinetic energy are given.", "Harmonic stretches of bonds to H lie several per cent above the real ones.", "The remaining notes are on the crystal's structure and ground state.", "The gap in r²SCAN+rVV10 is typically 20 to 30% too narrow, by our tests."], "caution": "Some of these results are doubtful; see the notes after them.", "values": {"infrared_active_lines": 70, "strongest_line_cm-1": null, "as_calculated_for_the_unstable_structure": {"strongest_line_cm-1": 1697, "its_intensity_km_per_mol": 1941, "total_intensity_km_per_mol": 18045, "highest_polar_longitudinal_frequency_cm-1": 3664, "lines": [{"frequency_cm-1": -69, "symmetry": "A2", "relative_intensity": null, "raman_active": false, "kinetic_energy": "O 46%, N 30%, H 18%"}, {"frequency_cm-1": -25, "symmetry": "E (⊥ c)", "relative_intensity": 1, "raman_active": true, "kinetic_energy": "N 44%, O 35%"}, {"frequency_cm-1": -22, "symmetry": "B2 (∥ c)", "relative_intensity": 0, "raman_active": true, "kinetic_energy": "O 60%, N 26%", "motion": "turns SO₄ groups"}, {"frequency_cm-1": 29, "symmetry": "B2 (∥ c)", "relative_intensity": 0, "raman_active": true, "kinetic_energy": "N 65%, C 17%", "motion": "shifts CH₆N₃ groups"}, {"frequency_cm-1": 43, "symmetry": "E (⊥ c)", "relative_intensity": 0, "raman_active": true, "kinetic_energy": "N 59%, O 18%"}, {"frequency_cm-1": 58, "symmetry": "E (⊥ c)", "relative_intensity": 0, "raman_active": true, "kinetic_energy": "O 42%, N 39%"}, {"frequency_cm-1": 59, "symmetry": "A2", "relative_intensity": null, "raman_active": false, "kinetic_energy": "N 65%, O 22%", "motion": "turns CH₆N₃ groups"}, {"frequency_cm-1": 66, "symmetry": "A2", "relative_intensity": null, "raman_active": false, "kinetic_energy": "N 53%, O 21%", "motion": "shifts CH₆N₃ groups"}, {"frequency_cm-1": 67, "symmetry": "E (⊥ c)", "relative_intensity": 0, "raman_active": true, "kinetic_energy": "O 50%, N 34%"}, {"frequency_cm-1": 68, "symmetry": "A1", "relative_intensity": null, "raman_active": true, "kinetic_energy": "O 78%", "motion": "turns SO₄ groups"}, {"frequency_cm-1": 78, "symmetry": "B1", "relative_intensity": null, "raman_active": true, "kinetic_energy": "O 80%", "motion": "turns SO₄ groups"}, {"frequency_cm-1": 80, "symmetry": "B2 (∥ c)", "relative_intensity": 0, "raman_active": true, "kinetic_energy": "Zn 46%, N 25%"}, {"frequency_cm-1": 81, "symmetry": "E (⊥ c)", "relative_intensity": 0, "raman_active": true, "kinetic_energy": "O 65%"}, {"frequency_cm-1": 85, "symmetry": "A2", "relative_intensity": null, "raman_active": false, "kinetic_energy": "N 44%, O 34%"}, {"frequency_cm-1": 95, "symmetry": "B1", "relative_intensity": null, "raman_active": true, "kinetic_energy": "N 38%, O 29%"}, {"frequency_cm-1": 103, "symmetry": "E (⊥ c)", "relative_intensity": 0, "raman_active": true, "kinetic_energy": "N 58%, O 20%", "motion": "turns CH₆N₃ groups"}, {"frequency_cm-1": 104, "symmetry": "A1", "relative_intensity": null, "raman_active": true, "kinetic_energy": "N 73%", "motion": "turns CH₆N₃ groups"}, {"frequency_cm-1": 106, "symmetry": "B1", "relative_intensity": null, "raman_active": true, "kinetic_energy": "N 72%", "motion": "turns CH₆N₃ groups"}, {"frequency_cm-1": 107, "symmetry": "A2", "relative_intensity": null, "raman_active": false, "kinetic_energy": "N 42%, O 36%"}, {"frequency_cm-1": 109, "symmetry": "E (⊥ c)", "relative_intensity": 0, "raman_active": true, "kinetic_energy": "N 55%", "motion": "shifts CH₆N₃ groups"}, {"frequency_cm-1": 115, "symmetry": "A1", "relative_intensity": null, "raman_active": true, "kinetic_energy": "O 56%, N 26%"}, {"frequency_cm-1": 116, "symmetry": "B2 (∥ c)", "relative_intensity": 3, "raman_active": true, "kinetic_energy": "N 74%", "motion": "turns CH₆N₃ groups"}, {"frequency_cm-1": 121, "symmetry": "E (⊥ c)", "relative_intensity": 0, "raman_active": true, "kinetic_energy": "O 37%, Zn 23%, N 19%"}, {"frequency_cm-1": 122, "symmetry": "E (⊥ c)", "relative_intensity": 1, "raman_active": true, "kinetic_energy": "N 54%, O 26%"}, {"frequency_cm-1": 123, "symmetry": "B2 (∥ c)", "relative_intensity": 3, "raman_active": true, "kinetic_energy": "N 42%, O 35%"}, {"frequency_cm-1": 129, "symmetry": "A1", "relative_intensity": null, "raman_active": true, "kinetic_energy": "N 53%, O 17%", "motion": "shifts CH₆N₃ groups"}, {"frequency_cm-1": 135, "symmetry": "B2 (∥ c)", "relative_intensity": 5, "raman_active": true, "kinetic_energy": "O 48%, N 33%"}, {"frequency_cm-1": 138, "symmetry": "A2", "relative_intensity": null, "raman_active": false, "kinetic_energy": "N 40%, O 30%"}, {"frequency_cm-1": 142, "symmetry": "E (⊥ c)", "relative_intensity": 4, "raman_active": true, "kinetic_energy": "O 57%, N 20%"}, {"frequency_cm-1": 146, "symmetry": "B1", "relative_intensity": null, "raman_active": true, "kinetic_energy": "N 40%, Zn 21%, O 17%"}, {"frequency_cm-1": 151, "symmetry": "B2 (∥ c)", "relative_intensity": 1, "raman_active": true, "kinetic_energy": "O 54%, N 20%, S 16%"}, {"frequency_cm-1": 151, "symmetry": "E (⊥ c)", "relative_intensity": 9, "raman_active": true, "kinetic_energy": "N 40%, O 28%", "motion": "shifts CH₆N₃ groups"}, {"frequency_cm-1": 151, "symmetry": "A2", "relative_intensity": null, "raman_active": false, "kinetic_energy": "O 51%, N 26%"}, {"frequency_cm-1": 186, "symmetry": "B1", "relative_intensity": null, "raman_active": true, "kinetic_energy": "Zn 58%, O 28%"}, {"frequency_cm-1": 219, "symmetry": "E (⊥ c)", "relative_intensity": 2, "raman_active": true, "kinetic_energy": "Zn 79%, O 16%"}, {"frequency_cm-1": 275, "symmetry": "E (⊥ c)", "relative_intensity": 0, "raman_active": true, "kinetic_energy": "H 81%", "motion": "bends CH₆N₃ groups"}, {"frequency_cm-1": 308, "symmetry": "A2", "relative_intensity": null, "raman_active": false, "kinetic_energy": "H 77%, N 18%", "motion": "bends CH₆N₃ groups"}, {"frequency_cm-1": 334, "symmetry": "B1", "relative_intensity": null, "raman_active": true, "kinetic_energy": "H 85%", "motion": "bends CH₆N₃ groups"}, {"frequency_cm-1": 369, "symmetry": "B2 (∥ c)", "relative_intensity": 2, "raman_active": true, "kinetic_energy": "O 73%", "motion": "stretches Zn–O"}, {"frequency_cm-1": 387, "symmetry": "E (⊥ c)", "relative_intensity": 32, "raman_active": true, "kinetic_energy": "H 67%, O 22%", "motion": "bends CH₆N₃ groups"}, {"frequency_cm-1": 402, "symmetry": "A1", "relative_intensity": null, "raman_active": true, "kinetic_energy": "H 77%, O 20%", "motion": "bends CH₆N₃ groups"}, {"frequency_cm-1": 409, "symmetry": "A2", "relative_intensity": null, "raman_active": false, "kinetic_energy": "O 83%, S 17%", "motion": "turns SO₄ groups"}, {"frequency_cm-1": 417, "symmetry": "B2 (∥ c)", "relative_intensity": 20, "raman_active": true, "kinetic_energy": "H 80%", "motion": "bends CH₆N₃ groups"}, {"frequency_cm-1": 417, "symmetry": "E (⊥ c)", "relative_intensity": 23, "raman_active": true, "kinetic_energy": "O 70%, H 20%", "motion": "bends SO₄ groups"}, {"frequency_cm-1": 417, "symmetry": "A1", "relative_intensity": null, "raman_active": true, "kinetic_energy": "O 82%, H 18%", "motion": "bends SO₄ groups"}, {"frequency_cm-1": 425, "symmetry": "E (⊥ c)", "relative_intensity": 2, "raman_active": true, "kinetic_energy": "O 48%, H 36%"}, {"frequency_cm-1": 430, "symmetry": "E (⊥ c)", "relative_intensity": 0, "raman_active": true, "kinetic_energy": "H 60%, O 26%", "motion": "bends CH₆N₃ groups"}, {"frequency_cm-1": 430, "symmetry": "B1", "relative_intensity": null, "raman_active": true, "kinetic_energy": "O 87%", "motion": "bends SO₄ groups"}, {"frequency_cm-1": 489, "symmetry": "B2 (∥ c)", "relative_intensity": 11, "raman_active": true, "kinetic_energy": "H 82%, N 15%", "motion": "bends CH₆N₃ groups"}, {"frequency_cm-1": 490, "symmetry": "E (⊥ c)", "relative_intensity": 0, "raman_active": true, "kinetic_energy": "O 69%", "motion": "bends SO₄ groups"}, {"frequency_cm-1": 490, "symmetry": "B1", "relative_intensity": null, "raman_active": true, "kinetic_energy": "O 76%", "motion": "bends SO₄ groups"}, {"frequency_cm-1": 502, "symmetry": "A1", "relative_intensity": null, "raman_active": true, "kinetic_energy": "O 80%", "motion": "bends SO₄ groups"}, {"frequency_cm-1": 507, "symmetry": "A2", "relative_intensity": null, "raman_active": false, "kinetic_energy": "N 47%, H 42%", "motion": "bends CH₆N₃ groups"}, {"frequency_cm-1": 508, "symmetry": "E (⊥ c)", "relative_intensity": 1, "raman_active": true, "kinetic_energy": "N 47%, H 42%", "motion": "bends CH₆N₃ groups"}, {"frequency_cm-1": 509, "symmetry": "A1", "relative_intensity": null, "raman_active": true, "kinetic_energy": "N 44%, H 35%", "motion": "bends CH₆N₃ groups"}, {"frequency_cm-1": 515, "symmetry": "B2 (∥ c)", "relative_intensity": 0, "raman_active": true, "kinetic_energy": "H 50%, N 40%", "motion": "bends CH₆N₃ groups"}, {"frequency_cm-1": 520, "symmetry": "E (⊥ c)", "relative_intensity": 1, "raman_active": true, "kinetic_energy": "H 35%, N 34%, O 23%", "motion": "bends CH₆N₃ groups"}, {"frequency_cm-1": 522, "symmetry": "B1", "relative_intensity": null, "raman_active": true, "kinetic_energy": "H 64%, N 25%", "motion": "bends CH₆N₃ groups"}, {"frequency_cm-1": 524, "symmetry": "A1", "relative_intensity": null, "raman_active": true, "kinetic_energy": "H 97%", "motion": "bends CH₆N₃ groups"}, {"frequency_cm-1": 533, "symmetry": "B1", "relative_intensity": null, "raman_active": true, "kinetic_energy": "H 60%, N 20%, O 16%", "motion": "bends CH₆N₃ groups"}, {"frequency_cm-1": 538, "symmetry": "E (⊥ c)", "relative_intensity": 14, "raman_active": true, "kinetic_energy": "H 78%, N 18%", "motion": "bends CH₆N₃ groups"}, {"frequency_cm-1": 580, "symmetry": "A2", "relative_intensity": null, "raman_active": false, "kinetic_energy": "O 71%, S 23%", "motion": "bends SO₄ groups"}, {"frequency_cm-1": 584, "symmetry": "E (⊥ c)", "relative_intensity": 3, "raman_active": true, "kinetic_energy": "O 73%, S 24%", "motion": "bends SO₄ groups"}, {"frequency_cm-1": 586, "symmetry": "B2 (∥ c)", "relative_intensity": 7, "raman_active": true, "kinetic_energy": "O 72%, S 24%", "motion": "bends SO₄ groups"}, {"frequency_cm-1": 601, "symmetry": "A2", "relative_intensity": null, "raman_active": false, "kinetic_energy": "H 50%, O 29%", "motion": "bends CH₆N₃ groups"}, {"frequency_cm-1": 603, "symmetry": "E (⊥ c)", "relative_intensity": 11, "raman_active": true, "kinetic_energy": "O 76%, S 22%", "motion": "bends SO₄ groups"}, {"frequency_cm-1": 613, "symmetry": "B2 (∥ c)", "relative_intensity": 0, "raman_active": true, "kinetic_energy": "O 80%, S 19%", "motion": "bends SO₄ groups"}, {"frequency_cm-1": 619, "symmetry": "A2", "relative_intensity": null, "raman_active": false, "kinetic_energy": "O 60%, H 24%", "motion": "bends SO₄ groups"}, {"frequency_cm-1": 646, "symmetry": "E (⊥ c)", "relative_intensity": 1, "raman_active": true, "kinetic_energy": "H 97%", "motion": "bends CH₆N₃ groups"}, {"frequency_cm-1": 671, "symmetry": "A1", "relative_intensity": null, "raman_active": true, "kinetic_energy": "O 79%, S 20%", "motion": "bends SO₄ groups"}, {"frequency_cm-1": 675, "symmetry": "B1", "relative_intensity": null, "raman_active": true, "kinetic_energy": "O 82%, S 16%", "motion": "bends SO₄ groups"}, {"frequency_cm-1": 683, "symmetry": "E (⊥ c)", "relative_intensity": 15, "raman_active": true, "kinetic_energy": "O 79%, S 16%", "motion": "bends SO₄ groups"}, {"frequency_cm-1": 699, "symmetry": "A1", "relative_intensity": null, "raman_active": true, "kinetic_energy": "H 95%", "motion": "bends CH₆N₃ groups"}, {"frequency_cm-1": 718, "symmetry": "A2", "relative_intensity": null, "raman_active": false, "kinetic_energy": "H 97%", "motion": "bends CH₆N₃ groups"}, {"frequency_cm-1": 721, "symmetry": "B2 (∥ c)", "relative_intensity": 0, "raman_active": true, "kinetic_energy": "H 50%, C 40%", "motion": "bends CH₆N₃ groups"}, {"frequency_cm-1": 725, "symmetry": "E (⊥ c)", "relative_intensity": 0, "raman_active": true, "kinetic_energy": "C 49%, H 40%", "motion": "bends CH₆N₃ groups"}, {"frequency_cm-1": 735, "symmetry": "B2 (∥ c)", "relative_intensity": 0, "raman_active": true, "kinetic_energy": "H 55%, C 39%", "motion": "bends CH₆N₃ groups"}, {"frequency_cm-1": 738, "symmetry": "E (⊥ c)", "relative_intensity": 0, "raman_active": true, "kinetic_energy": "H 67%, C 28%", "motion": "bends CH₆N₃ groups"}, {"frequency_cm-1": 739, "symmetry": "A2", "relative_intensity": null, "raman_active": false, "kinetic_energy": "C 72%, H 16%", "motion": "bends CH₆N₃ groups"}, {"frequency_cm-1": 752, "symmetry": "B1", "relative_intensity": null, "raman_active": true, "kinetic_energy": "H 97%", "motion": "bends CH₆N₃ groups"}, {"frequency_cm-1": 971, "symmetry": "B1", "relative_intensity": null, "raman_active": true, "kinetic_energy": "O 96%", "motion": "stretches S–O"}, {"frequency_cm-1": 974, "symmetry": "E (⊥ c)", "relative_intensity": 15, "raman_active": true, "kinetic_energy": "O 94%", "motion": "stretches S–O"}, {"frequency_cm-1": 979, "symmetry": "A1", "relative_intensity": null, "raman_active": true, "kinetic_energy": "O 97%", "motion": "stretches S–O symmetrically"}, {"frequency_cm-1": 987, "symmetry": "B2 (∥ c)", "relative_intensity": 66, "raman_active": true, "kinetic_energy": "O 53%, S 43%", "motion": "stretches S–O antisymmetrically"}, {"frequency_cm-1": 1005, "symmetry": "E (⊥ c)", "relative_intensity": 42, "raman_active": true, "kinetic_energy": "O 45%, S 32%, H 17%", "motion": "stretches S–O antisymmetrically"}, {"frequency_cm-1": 1025, "symmetry": "A2", "relative_intensity": null, "raman_active": false, "kinetic_energy": "H 64%", "motion": "bends CH₆N₃ groups"}, {"frequency_cm-1": 1029, "symmetry": "B1", "relative_intensity": null, "raman_active": true, "kinetic_energy": "N 82%, H 18%", "motion": "stretches C–N symmetrically"}, {"frequency_cm-1": 1030, "symmetry": "E (⊥ c)", "relative_intensity": 0, "raman_active": true, "kinetic_energy": "N 80%, H 19%", "motion": "stretches C–N symmetrically"}, {"frequency_cm-1": 1033, "symmetry": "A1", "relative_intensity": null, "raman_active": true, "kinetic_energy": "N 80%, H 17%", "motion": "stretches C–N symmetrically"}, {"frequency_cm-1": 1034, "symmetry": "B2 (∥ c)", "relative_intensity": 0, "raman_active": true, "kinetic_energy": "H 83%, N 17%", "motion": "bends CH₆N₃ groups"}, {"frequency_cm-1": 1045, "symmetry": "E (⊥ c)", "relative_intensity": 13, "raman_active": true, "kinetic_energy": "H 67%", "motion": "bends CH₆N₃ groups"}, {"frequency_cm-1": 1112, "symmetry": "A2", "relative_intensity": null, "raman_active": false, "kinetic_energy": "H 64%, N 35%", "motion": "bends CH₆N₃ groups"}, {"frequency_cm-1": 1114, "symmetry": "E (⊥ c)", "relative_intensity": 8, "raman_active": true, "kinetic_energy": "H 51%, N 29%", "motion": "bends CH₆N₃ groups"}, {"frequency_cm-1": 1122, "symmetry": "A1", "relative_intensity": null, "raman_active": true, "kinetic_energy": "O 33%, H 27%, S 21%"}, {"frequency_cm-1": 1125, "symmetry": "A2", "relative_intensity": null, "raman_active": false, "kinetic_energy": "O 44%, S 35%, H 18%", "motion": "stretches S–O antisymmetrically"}, {"frequency_cm-1": 1128, "symmetry": "B1", "relative_intensity": null, "raman_active": true, "kinetic_energy": "O 53%, S 35%", "motion": "stretches S–O antisymmetrically"}, {"frequency_cm-1": 1129, "symmetry": "B2 (∥ c)", "relative_intensity": 1, "raman_active": true, "kinetic_energy": "H 61%, N 33%", "motion": "bends CH₆N₃ groups"}, {"frequency_cm-1": 1137, "symmetry": "E (⊥ c)", "relative_intensity": 33, "raman_active": true, "kinetic_energy": "O 34%, H 27%, S 23%", "motion": "stretches S–O antisymmetrically"}, {"frequency_cm-1": 1141, "symmetry": "B1", "relative_intensity": null, "raman_active": true, "kinetic_energy": "H 55%, N 32%", "motion": "bends CH₆N₃ groups"}, {"frequency_cm-1": 1145, "symmetry": "E (⊥ c)", "relative_intensity": 19, "raman_active": true, "kinetic_energy": "H 45%, N 25%, O 17%", "motion": "bends CH₆N₃ groups"}, {"frequency_cm-1": 1154, "symmetry": "A1", "relative_intensity": null, "raman_active": true, "kinetic_energy": "H 35%, O 26%, N 21%"}, {"frequency_cm-1": 1191, "symmetry": "E (⊥ c)", "relative_intensity": 63, "raman_active": true, "kinetic_energy": "O 54%, S 43%", "motion": "stretches S–O antisymmetrically"}, {"frequency_cm-1": 1208, "symmetry": "A2", "relative_intensity": null, "raman_active": false, "kinetic_energy": "O 53%, S 44%", "motion": "stretches S–O antisymmetrically"}, {"frequency_cm-1": 1208, "symmetry": "B2 (∥ c)", "relative_intensity": 39, "raman_active": true, "kinetic_energy": "O 54%, S 45%", "motion": "stretches S–O antisymmetrically"}, {"frequency_cm-1": 1543, "symmetry": "A1", "relative_intensity": null, "raman_active": true, "kinetic_energy": "H 80%, C 18%", "motion": "bends CH₆N₃ groups"}, {"frequency_cm-1": 1550, "symmetry": "E (⊥ c)", "relative_intensity": 3, "raman_active": true, "kinetic_energy": "H 81%, C 17%", "motion": "bends CH₆N₃ groups"}, {"frequency_cm-1": 1566, "symmetry": "B1", "relative_intensity": null, "raman_active": true, "kinetic_energy": "H 76%, C 22%", "motion": "bends CH₆N₃ groups"}, {"frequency_cm-1": 1572, "symmetry": "B2 (∥ c)", "relative_intensity": 0, "raman_active": true, "kinetic_energy": "H 82%, C 16%", "motion": "bends CH₆N₃ groups"}, {"frequency_cm-1": 1574, "symmetry": "A2", "relative_intensity": null, "raman_active": false, "kinetic_energy": "H 81%, C 17%", "motion": "bends CH₆N₃ groups"}, {"frequency_cm-1": 1584, "symmetry": "E (⊥ c)", "relative_intensity": 0, "raman_active": true, "kinetic_energy": "H 72%, C 26%", "motion": "bends CH₆N₃ groups"}, {"frequency_cm-1": 1632, "symmetry": "B1", "relative_intensity": null, "raman_active": true, "kinetic_energy": "H 85%", "motion": "bends CH₆N₃ groups"}, {"frequency_cm-1": 1643, "symmetry": "E (⊥ c)", "relative_intensity": 4, "raman_active": true, "kinetic_energy": "H 66%, N 18%, C 15%", "motion": "bends CH₆N₃ groups"}, {"frequency_cm-1": 1657, "symmetry": "A1", "relative_intensity": null, "raman_active": true, "kinetic_energy": "H 77%", "motion": "bends CH₆N₃ groups"}, {"frequency_cm-1": 1666, "symmetry": "A1", "relative_intensity": null, "raman_active": true, "kinetic_energy": "C 43%, H 31%, N 26%", "motion": "stretches C–N antisymmetrically"}, {"frequency_cm-1": 1670, "symmetry": "E (⊥ c)", "relative_intensity": 0, "raman_active": true, "kinetic_energy": "H 43%, C 32%, N 24%", "motion": "stretches C–N antisymmetrically"}, {"frequency_cm-1": 1672, "symmetry": "A2", "relative_intensity": null, "raman_active": false, "kinetic_energy": "C 52%, N 30%, H 18%", "motion": "stretches C–N antisymmetrically"}, {"frequency_cm-1": 1681, "symmetry": "B2 (∥ c)", "relative_intensity": 49, "raman_active": true, "kinetic_energy": "C 52%, N 29%, H 18%", "motion": "stretches C–N antisymmetrically"}, {"frequency_cm-1": 1697, "symmetry": "E (⊥ c)", "relative_intensity": 100, "raman_active": true, "kinetic_energy": "C 45%, N 28%, H 26%", "motion": "stretches C–N antisymmetrically"}, {"frequency_cm-1": 1699, "symmetry": "B1", "relative_intensity": null, "raman_active": true, "kinetic_energy": "C 44%, N 28%, H 28%", "motion": "stretches C–N antisymmetrically"}, {"frequency_cm-1": 3497, "symmetry": "E (⊥ c)", "relative_intensity": 9, "raman_active": true, "kinetic_energy": "H 96%", "motion": "stretches N–H symmetrically"}, {"frequency_cm-1": 3499, "symmetry": "B2 (∥ c)", "relative_intensity": 69, "raman_active": true, "kinetic_energy": "H 96%", "motion": "stretches N–H symmetrically"}, {"frequency_cm-1": 3499, "symmetry": "A2", "relative_intensity": null, "raman_active": false, "kinetic_energy": "H 96%", "motion": "stretches N–H symmetrically"}, {"frequency_cm-1": 3502, "symmetry": "E (⊥ c)", "relative_intensity": 24, "raman_active": true, "kinetic_energy": "H 96%", "motion": "stretches N–H symmetrically"}, {"frequency_cm-1": 3503, "symmetry": "A1", "relative_intensity": null, "raman_active": true, "kinetic_energy": "H 96%", "motion": "stretches N–H symmetrically"}, {"frequency_cm-1": 3505, "symmetry": "B1", "relative_intensity": null, "raman_active": true, "kinetic_energy": "H 96%", "motion": "stretches N–H symmetrically"}, {"frequency_cm-1": 3532, "symmetry": "E (⊥ c)", "relative_intensity": 37, "raman_active": true, "kinetic_energy": "H 96%", "motion": "stretches N–H symmetrically"}, {"frequency_cm-1": 3532, "symmetry": "B1", "relative_intensity": null, "raman_active": true, "kinetic_energy": "H 96%", "motion": "stretches N–H symmetrically"}, {"frequency_cm-1": 3548, "symmetry": "A1", "relative_intensity": null, "raman_active": true, "kinetic_energy": "H 95%", "motion": "stretches N–H symmetrically"}, {"frequency_cm-1": 3637, "symmetry": "B2 (∥ c)", "relative_intensity": 19, "raman_active": true, "kinetic_energy": "H 90%", "motion": "stretches N–H antisymmetrically"}, {"frequency_cm-1": 3637, "symmetry": "E (⊥ c)", "relative_intensity": 1, "raman_active": true, "kinetic_energy": "H 90%", "motion": "stretches N–H antisymmetrically"}, {"frequency_cm-1": 3639, "symmetry": "A2", "relative_intensity": null, "raman_active": false, "kinetic_energy": "H 90%", "motion": "stretches N–H antisymmetrically"}, {"frequency_cm-1": 3645, "symmetry": "E (⊥ c)", "relative_intensity": 14, "raman_active": true, "kinetic_energy": "H 91%", "motion": "stretches N–H antisymmetrically"}, {"frequency_cm-1": 3646, "symmetry": "A2", "relative_intensity": null, "raman_active": false, "kinetic_energy": "H 91%", "motion": "stretches N–H antisymmetrically"}, {"frequency_cm-1": 3647, "symmetry": "A1", "relative_intensity": null, "raman_active": true, "kinetic_energy": "H 91%", "motion": "stretches N–H antisymmetrically"}, {"frequency_cm-1": 3649, "symmetry": "B2 (∥ c)", "relative_intensity": 28, "raman_active": true, "kinetic_energy": "H 90%", "motion": "stretches N–H antisymmetrically"}, {"frequency_cm-1": 3654, "symmetry": "E (⊥ c)", "relative_intensity": 98, "raman_active": true, "kinetic_energy": "H 91%", "motion": "stretches N–H antisymmetrically"}, {"frequency_cm-1": 3655, "symmetry": "B1", "relative_intensity": null, "raman_active": true, "kinetic_energy": "H 91%", "motion": "stretches N–H antisymmetrically"}]}}, "structure": {"cell": {"a": 9.433, "c": 14.039}, "sites": [["Zn", "4a", 0, 0, 0], ["C", "8d", 0.4871, 0.25, 0.125], ["O", "16e", 0.076, 0.6671, 0.1883], ["O", "16e", 0.1101, 0.1525, 0.1808], ["N", "8d", 0.628, 0.25, 0.125], ["N", "16e", 0.0829, 0.1781, 0.6916], ["H", "16e", 0.0285, 0.1356, 0.7467], ["H", "16e", 0.1897, 0.1802, 0.6937], ["H", "16e", 0.1821, 0.696, 0.5748], ["S", "8d", 0.0226, 0.25, 0.125]], "relaxed_in": "r²SCAN+rVV10", "starting_structure": "a calculated one from the Materials Project"}, "ground_state": {"method": "r²SCAN+rVV10", "program": "dft", "energy_above_hull_meV_per_atom": 42, "magnetic_order": "none"}, "notes_on_the_results": {"notes": ["The second strongest line, at 3654 cm⁻¹, is 98% as strong as the strongest, so a small error could make them change places. No line or strength counts as a value, since the structure is unstable.", "The Born charges, as means over directions and each element's atoms, are 2.12 for Zn, 1.74 for C, −1.50 for O, −1.02 for N, 0.45 for H and 3.57 for S. A line's dipole needn't follow from the mean Born charges, since their principal values run from 0.35 to 2.45 for C, from −2.60 to −0.91 for O, from −1.75 to −0.57 for N and from 0.26 to 0.76 for H.", "An imaginary frequency means that in r²SCAN+rVV10 the crystal would distort along that vibration. Moving the atoms along the vibration at 69i cm⁻¹ would lower the space group to I-4."]}, "run_times": {"this_property": ["r²SCAN+rVV10 finite-difference Γ-point phonons with their ground state (62 atoms, 16 k-points): 11 min on 16 vCPUs (Intel Xeon).", "r²SCAN DFPT permittivity and Born charges with their ground state (62 atoms, 16 k-points, further k-points of its own for the field's response): 35 s on 16 vCPUs (Intel Xeon).", "Together these used 3.0 vCPU-hours."]}}